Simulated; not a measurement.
{"formula": "Na4PaF10", "space_group": "P4/m", "property": "band gap", "method": {"name": "HSE06, without phonons or spin–orbit coupling, but for the values that name the coupling", "program": "dft", "known_error": "We have no test on such magnets, and in our tests on 44 magnetic insulators of 3d metals HSE06 missed the measured gap by 0.7 eV on average."}, "notes": ["Whether the gap is direct is judged in the zone of the magnetic cell, which is twice as large as the crystal's primitive cell and folds its bands.", "That is with the moments along c, and is only an estimate, since a magnet's band edges may be other states in the two methods.", "The remaining notes are on the crystal's structure and ground state.", "Few compounds of Pa have been made, so a missing competing phase is likelier than usual.", "r²SCAN can choose the wrong magnetic order, or give one to a crystal that really has none."], "caution": "The crystal's structure or ground state is in some doubt; see the notes after the results.", "structure": {"cell": {"a": 8.678, "c": 5.325}, "sites": [["Na", "4j", 0.1992, 0.4012, 0], ["Na", "4k", 0.1124, 0.711, 0.5], ["Pa", "1a", 0, 0, 0], ["Pa", "1d", 0.5, 0.5, 0.5], ["F", "4i", 0, 0.5, 0.3122], ["F", "8l", 0.0885, 0.1888, 0.2362], ["F", "8l", 0.3171, 0.5994, 0.2614]], "relaxed_in": "r²SCAN", "starting_structure": "a calculated one from the Alexandria database"}, "values": {"band_gap_eV": 3.89, "gap_type": "indirect, but nearly direct", "least_direct_gap_eV": 3.9, "band_gap_with_spin_orbit_eV": 3.89, "sizes_of_the_largest_moments_within_atomic_spheres_μB": {"F": 0.48}}, "ground_state": {"method": "r²SCAN", "program": "dft", "energy_above_hull_meV_per_atom": 20, "band_gap_eV": 1.98, "band_gap_with_spin_orbit_eV": 1.98, "magnetic_order": "antiferromagnetic", "kind_of_order_is_decided_in_this_method": false}, "notes_on_the_results": {"notes": ["Spin–orbit coupling doesn't change the gap in r²SCAN on this structure, and so is taken not to change HSE06's.", "The remaining notes are on the crystal's structure and ground state.", "The crystal's relaxation began in space group I4/m with 15 atoms in the primitive cell, and didn't keep that symmetry.", "Against the structure on which the magnetic orders were first compared, the lowest one's relaxation strains the crystal by up to 1.4% and shifts atoms by up to 0.33 Å."]}, "run_times": {"this_property": ["HSE06 single point with band energies (60 atoms, 8 k-points, bands at 3 k-points, spin-polarised): 10 min on 32 vCPUs (Intel Xeon)."]}}